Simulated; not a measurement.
{"formula": "ZnAlPSe", "space_group": "R3m", "property": "refractive index and optical absorption", "method": {"name": "r²SCAN by independent particles, moved to HSE06's gap, without excitons, local fields, phonons or spin–orbit coupling", "program": "dft", "known_error": "In our tests on 54 crystals with direct gaps over 1.2 eV, it missed the refractive index measured below the gap by 3% on average, while Abbe numbers were about a quarter too high, and absorption near the edge was often only half the measured."}, "notes": ["The onsets share the error of HSE06's gap. In our tests on 150 semiconductors to which it gave 1 to 4 eV, HSE06 missed the measured gap by 0.3 eV on average, and was up to about 1 eV too narrow in ionic ones.", "The remaining notes are on the crystal's structure and ground state.", "The gap in r²SCAN is typically 20 to 30% too narrow, by our tests."], "caution": "Some of these results are doubtful; see the notes after them.", "values": {"refractive_index_at_long_wavelengths": 2.57, "electronic_permittivity": 6.6, "refractive_index_at_589_nm": 2.72, "refractive_index_at_589_nm_by_polarisation": {"across c": 2.71, "along c": 2.75}, "birefringence_at_long_wavelengths": 0.035, "birefringence_at_589_nm": 0.041, "abbe_number": 14, "onset_of_direct_absorption_at_1_per_μm_eV": 3.19, "onset_above_band_gap_eV": 0.28, "onset_of_direct_absorption_at_10_per_μm_eV": 4.15, "direct_absorption_at_589_nm_per_μm": 0, "efficiency_of_an_ideal_solar_cell_0.5_μm_thick_by_direct_absorption_percent": 2.6}, "structure": {"cell": {"a": 3.924, "c": 19.339}, "sites": [["Zn", "3a", 0, 0, 0], ["Al", "3a", 0, 0, 0.4908], ["P", "3a", 0, 0, 0.1207], ["Se", "3a", 0, 0, 0.6171]], "relaxed_in": "r²SCAN", "starting_structure": "a calculated one, made by putting other elements into a structure from the Materials Project or the Crystallography Open Database and relaxing it with the learned potential PET-OMat"}, "ground_state": {"method": "r²SCAN", "program": "dft", "energy_above_hull_meV_per_atom": 9, "magnetic_order": "none"}, "notes_on_the_results": {"notes": ["Every transition is moved up by 0.48 eV, which makes the least direct gap 3.12 eV, as in HSE06. The band gap in HSE06 is 2.91 eV, and without phonons nothing is absorbed between the two.", "The transition across r²SCAN's least direct gap, at Γ, is allowed: its Kane energy 2|p|²/m is 6.5 eV, as a mean over polarisations (9.7 across c and 0.00 along c). That is summed over the 2 transitions within about 0.03 eV of the lowest. Another strong transition lies only 0.05 eV higher, and isn't counted.", "The polarisations' onsets lie close together: their spread, from where one reaches 1 per μm to where all do, is 0.02 eV.", "Up to 10 eV, the mean ε₂, smoothed, has a peak of 20 at 5.6 eV.", "Sunlight (AM1.5G) offers 2.4 mA/cm² above the band gap of 2.91 eV, of which a film 500 nm thick on a mirror, with no reflection at its front, absorbs 1.1. With only the radiative loss of a perfect absorber with that gap, a film's efficiency would be 2.6%.", "Spin–orbit coupling, which is left out, narrows the band gap by 0.08 eV, and may move the onsets by as much."]}, "run_times": {"this_property": ["HSE06 single point (4 atoms, 108 k-points): 8 s on 16 vCPUs (AMD EPYC).", "r²SCAN single point with independent-particle optics, 2 runs (4 atoms, 196 k-points): 5 s (1 k-point for the optics, 9 empty bands) and 33 s (18 empty bands) on 4 vCPUs (AMD EPYC).", "Together these used 4.7 vCPU-minutes."]}}